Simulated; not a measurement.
{"formula": "GaBi", "space_group": "C2/m", "property": "relaxed structure and formation energy", "method": {"name": "r²SCAN+rVV10", "program": "dft"}, "notes": ["The values with spin–orbit coupling rest on a further run, with no atom moved. All the others leave it out.", "The hull is built from a list of measured and predicted phases of these elements, in the same method. Most of those were relaxed by a learned potential and then loosely by DFT, which in a few left the potential's cell as it was.", "Without spin–orbit coupling, which lowers free atoms of Tl, Pb, Bi and Po, the cohesive energy is too high.", "The states at the Fermi level are averaged over about 0.1 eV.", "The crystal's structure is within 0.1 Å of space group Immm.", "The formation energy is relative to α-Ga and rhombohedral Bi."], "values": {"formation_energy_eV_per_atom": 0.122, "energy_above_hull_meV_per_atom": 122, "cohesive_energy_eV_per_atom": 2.67, "band_gap_eV": 0.0, "states_at_fermi_level_per_eV_per_atom": 0.4, "unenhanced_sommerfeld_coefficient_mJ_per_K2_per_mol_of_atoms": 0.93, "density_g_per_cm3": 8.78, "volume_Å3_per_atom": 26.35, "magnetic_order": "none", "formation_energy_with_spin_orbit_eV_per_atom": 0.129, "band_gap_with_spin_orbit_eV": 0.0, "states_at_fermi_level_with_spin_orbit_per_eV_per_atom": 0.45, "dimensions_of_bonding": 3, "is_polar": false, "nearest_neighbours_Å": {"Ga–Ga": 2.75, "Ga–Bi": 3.01}, "neighbours": {"Ga": "8 Ga (4 at 2.75, 2 at 3.22 and 2 at 3.31 Å) and 2 Bi at 3.01 and 3.02 Å", "Bi": "2 Ga at 3.01 and 3.02 Å and 5 Bi (2 at 3.22, 2 at 3.31 and 1 at 3.37 Å)"}, "lowest_mixture_of_other_formulas": [{"formula": "Bi", "share_of_atoms": 0.5}, {"formula": "Ga", "share_of_atoms": 0.5}], "energy_above_that_mixture_meV_per_atom": 122}, "structure": {"cell": {"a": 20.054, "b": 3.215, "c": 3.311, "beta": 99.08}, "sites": [["Ga", "4i", 0.2123, 0, 0.214], ["Bi", "4i", 0.0851, 0, 0.5898]], "relaxed_in": "r²SCAN+rVV10", "before_relaxation": {"source": "a calculated one from the Alexandria database", "space_group": "P-1", "cell": {"a": 3.285, "b": 3.35, "c": 10.201, "alpha": 82.77, "beta": 81.68, "gamma": 89.49}, "sites": [["Ga", "2i", 0.2146, 0.221, 0.0784], ["Bi", "2i", 0.0841, 0.6273, 0.3337]]}}, "notes_on_the_results": {"notes": ["DFT reaches this structure both by itself and after a learned potential has taken the relaxation's first steps. No distortion of lower symmetry was looked for, except any that an order of spins or orbitals brings, so the crystal may be unstable against one.", "The crystal's relaxation began in space group P-1 with 4 atoms in the primitive cell, and ended within 0.03 Å of the higher symmetry of space group C2/m.", "Another structure of this formula, one from the Materials Project in space group F-43m, lies 118 meV per atom below the crystal. That structure has a formation energy of 0.004 eV per atom and 31.5 Å³ per atom, and is listed with 2 atoms in its primitive cell. On its own mesh of k-points, that structure's gap is zero in r²SCAN+rVV10.", "No moments survive from a start with parallel spins."], "on_the_method": {"known_error": "On compounds with a large volume per atom in our tests, it missed measured formation enthalpies by 0.06 eV per atom and volumes by 1.7% on average. Its competing phases and elements may have used any of our builds. Put on one zero, their energies agreed within 0.13 meV per atom in nine of ten, but about one magnetic run in fifty ended in another state."}}, "run_times": {"relaxation_and_ground_state": ["The learned potential PET-MAD, first guess at the structure, which DFT may not use (4 atoms): 13 s on 4 vCPUs (AMD EPYC).", "r²SCAN+rVV10 single point, 4 runs (4 atoms): from 10 s (324 k-points, light settings) to 13 s (98 k-points, spin-polarised) on 4 vCPUs (AMD EPYC), summing to 46 s.", "r²SCAN+rVV10 single point, 2 runs (4 atoms, 324 k-points, spin-polarised, light settings): 7 to 9 s each on 16 vCPUs (AMD EPYC).", "r²SCAN+rVV10 relaxation, 7 runs (4 atoms): from 8 s (144 k-points, 6 steps) to 84 s (2,240 k-points, 11 steps) on 16 vCPUs (AMD EPYC), summing to 3.9 min.", "r²SCAN+rVV10 single point with band energies (4 atoms, 480 k-points, bands at 1,171 k-points): 13 s on 16 vCPUs (AMD EPYC).", "r²SCAN+rVV10 single point with density of states (4 atoms, 1,500 k-points): 20 s on 16 vCPUs (AMD EPYC).", "r²SCAN+rVV10+SOC single point with density of states (4 atoms, 1,500 k-points): 59 s on 16 vCPUs (AMD EPYC).", "Together these used 95 vCPU-minutes."]}}